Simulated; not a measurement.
{"formula": "Ga3AlAs4", "space_group": "P-43m", "property": "a dopant's or impurity's charge states, levels and formation energy", "of": {"defect": "Rh on Al's site"}, "series": ["Guests on Al's site in Ga3AlAs4 (P-43m)", "Rh on Al's site in different crystals"], "results": {"r²SCAN": {"method": {"name": "r²SCAN supercell at one k-point, searched from several starting structures in PBEsol, corrected for its size, and set against HSE06's band edges, with the energies of the states that are stable or nearly so from a larger supercell of 96 atoms at four k-points", "program": "VASP 6.6.1 for the supercells and the alignment of the band edges, and our DFT code for the host's permittivities, gap in HSE06 and competing phases, with our own scripts for the search, the relaxations and the size correction", "known_error": "As it's run here, against 33 measured levels of 4d and 5d metals on a site (21 in Si or Ge), this method was 0.18 eV off on average, or 14% of the gap (35% at worst), and mostly too high, where guessing mid-gap is 26% off. Any that it didn't find in the gap (5) count as at its edge. That passed our mark. The tests of the method as it's run here weren't blind: the calculation, and our rules for which values count, were refined after results on those cases had been seen, though nothing was fitted to them. Formation energies were checked only for 8 interstitial 3d metals in Si, and were 0.43 eV (16%) from measured ones on average, and mostly too low.", "formation_energies": "They are VASP's, all shifted by under 0.01 eV, which is our DFT code's difference from it on single points at a charge of −1, each with its own elements. That is because VASP's PAW files here are lighter."}, "values": {"host_band_gap_in_HSE06_eV": 1.67, "stable_charges": [2, 1, 0, -1, -2], "transition_levels": [{"charges": "+2/+1", "above_valence_band_eV": 0.17, "below_conduction_band_eV": 1.5}, {"charges": "+1/0", "above_valence_band_eV": 0.65, "below_conduction_band_eV": 1.02}, {"charges": "0/-1", "above_valence_band_eV": 0.77, "below_conduction_band_eV": 0.9}, {"charges": "-1/-2", "above_valence_band_eV": 1.62, "below_conduction_band_eV": 0.05}], "formation_energy_with_fermi_level_at_valence_band_top_eV": {"+2": 1.8, "+1": 1.97, "0": 2.62, "-1": 3.39, "-2": 5.01, "-3": 7.13}, "formation_energy_with_fermi_level_in_mid_gap_eV": 2.55, "growth_for_these_energies": {"favours_the_defect": "most", "chemical_potentials_from_elements_at_0_K_eV": {"Rh": -1.3, "Al": -1.03}, "in_equilibrium_with": ["solid RhAs₃ from the Materials Project", "solid AlAs from the Materials Project", "solid RhAl from the Materials Project"]}, "unpaired_electrons": {"+2": 0, "+1": 1, "0": null, "-1": null, "-2": 2}, "capture_of_a_carrier": {"check_of_the_relaxation_energy": {"method": "r²SCAN in VASP, on its own structures, corrected for each cell's size", "in_the_first_supercell_at_one_k_point_eV": 0.21, "in_96_atoms_with_four_k_points_eV": 0.09, "note": "If the defect's level is nearly degenerate, those four can hide a real Jahn–Teller distortion, and that cell's value may itself be too low."}, "doubt": "In r²SCAN a larger supercell with four k-points makes the relaxation energy 57% lower. If the defect's level is nearly degenerate, those four can hide a real Jahn–Teller distortion, and that cell's value may itself be too low. Neither cell's value is known to be right. This capture's own is the first cell's, so it and the distance, Huang–Rhys factor, barrier and emission that go with it can't be trusted. The zero-phonon line doesn't depend on it.", "charge_before": 1, "captures": "electron", "zero_phonon_line_eV": 1.02, "relaxation_energy_eV": 0.21, "mean_phonon_energy_meV": 19, "huang_rhys_factor": null, "classical_barrier_to_nonradiative_capture_eV": null, "emission_peak_if_radiative_eV": null, "emission_width_at_300_K_eV": null}}, "bader_charges": {"method": "Bader's partition of r²SCAN's density in our DFT code, on VASP's structures and spins, in units of e. They are usually much smaller than formal charges.", "by_the_cell's_charge": {"+2": {"guest": -0.05, "atom_that_it_replaces": 2.1, "nearest_neighbours": [{"element": "As", "count": 4, "mean_charge": -0.42, "in_the_perfect_crystal": -1.1}]}, "+1": {"guest": -0.04, "atom_that_it_replaces": 2.1, "nearest_neighbours": [{"element": "As", "count": 4, "mean_charge": -0.48, "in_the_perfect_crystal": -1.1}]}, "0": {"guest": -0.08, "atom_that_it_replaces": 2.1, "nearest_neighbours": [{"element": "As", "count": 4, "mean_charge": -0.52, "in_the_perfect_crystal": -1.1}]}, "−1": {"guest": -0.02, "atom_that_it_replaces": 2.1, "nearest_neighbours": [{"element": "As", "count": 4, "mean_charge": -0.61, "in_the_perfect_crystal": -1.1}]}, "−2": {"guest": -0.15, "atom_that_it_replaces": 2.1, "nearest_neighbours": [{"element": "As", "count": 4, "mean_charge": -0.61, "in_the_perfect_crystal": -1.1}]}}}, "second_code": {"method": "Our DFT code repeated the stable states in r²SCAN as single points on VASP's structures and spins, with its own PAW files and its own energies of the elements. It then searched each for a lower electronic state, with the spin free and the atoms held. The structures, the band edges, any change in a larger supercell and any hydrogen-like estimate are taken from the first calculation, so those aren't checked.", "levels_above_valence_band": {"(+2/+1)": {"VASP_eV": 0.17, "dft_eV": 0.17, "difference_as_percent_of_the_gap": 0.1}, "(+1/0)": {"VASP_eV": 0.65, "dft_eV": 0.65, "difference_as_percent_of_the_gap": 0.3}, "(0/−1)": {"VASP_eV": 0.77, "dft_eV": 0.75, "difference_as_percent_of_the_gap": -1.1}, "(−1/−2)": {"VASP_eV": 1.62, "dft_eV": 1.62, "difference_as_percent_of_the_gap": -0.1}}, "formation_energy_from_the_elements_in_mid_gap": {"VASP_eV": 2.28, "dft_eV": 2.28, "difference_as_percent": 0.0}, "search_by_charge": {"+2": "It found no state more than 0.05 eV lower.", "+1": "It found no state more than 0.05 eV lower.", "0": "It found no state more than 0.05 eV lower.", "−1": "It found no state more than 0.05 eV lower.", "−2": "It found no state more than 0.05 eV lower."}}, "g0w0": {"method": "Our DFT code ran G₀W₀ from r²SCAN, without spin–orbit coupling, on the host's own cell, with a k-mesh of 3×3×3, and on the defect's closed shells, with the supercell's 48 sites and one k-point. A closed shell's quasiparticle gives the level with the atoms held, and our own code corrects that for the cell's size, taking its charge as a point. VASP's energy of the relaxation that follows is added where an electron leaves, and subtracted where one arrives. A level that takes several electrons at once is the mean of its steps. These levels weren't converged in the cell's size or checked against measurements, and a d or f level can depend strongly on the functional from which G₀W₀ starts.", "host's_gap_eV": 1.77, "levels": {"(+2/+1)": {"r²SCAN's_level_as_percent_of_HSE06's_gap": 10, "G₀W₀'s_level_above_its_valence_band_eV": 0.22, "as_percent_of_its_gap": 12, "steps": [{"from_charge": 2, "to_charge": 1, "G₀W₀'s_level_with_the_atoms_held_eV": 0.17, "r²SCAN's_relaxation_energy_eV": 0.14, "change_in_a_larger_supercell_eV": 0.2}]}, "(+1/0)": {"r²SCAN's_level_as_percent_of_HSE06's_gap": 39, "doubt": "Our DFT code warned of this quasiparticle, or it mixes several of r²SCAN's orbitals.", "G₀W₀'s_level_above_its_valence_band_eV": 0.73, "as_percent_of_its_gap": 41, "steps": [{"from_charge": 0, "to_charge": 1, "G₀W₀'s_level_with_the_atoms_held_eV": 0.3, "r²SCAN's_relaxation_energy_eV": 0.2, "change_in_a_larger_supercell_eV": 0.23}]}}}}, "HSE06": {"method": {"name": "HSE06 supercell at one k-point, with the atoms relaxed from where r²SCAN left them after a search in PBEsol, and corrected for its size, with r²SCAN's changes of energy in a larger supercell of 96 atoms at four k-points", "program": "Our DFT code, after the semilocal runs in VASP 6.6.1, with our own scripts for the search, the relaxations and the size correction", "known_error": "As it's run here, against 33 measured levels of 4d and 5d metals on a site (21 in Si or Ge), this method was 0.12 eV off on average, or 10% of the gap (32% at worst), and mostly too high, where guessing mid-gap is 26% off. Any that it didn't find in the gap (6) count as at its edge. That passed our mark. The tests of the method as it's run here weren't blind: the calculation, and our rules for which values count, were refined after results on those cases had been seen, though nothing was fitted to them."}, "values": {"host_band_gap_eV": 1.67, "stable_charges": [2, 1, 0, -1, -2], "transition_levels": [{"charges": "+2/+1", "above_valence_band_eV": 0.08, "below_conduction_band_eV": 1.6}, {"charges": "+1/0", "above_valence_band_eV": 0.54, "below_conduction_band_eV": 1.13}, {"charges": "0/-1", "above_valence_band_eV": 0.72, "below_conduction_band_eV": 0.96}, {"charges": "-1/-2", "above_valence_band_eV": 1.63, "below_conduction_band_eV": 0.04}], "capture_of_a_carrier": {"check_of_the_relaxation_energy": {"method": "r²SCAN in VASP, on its own structures, corrected for each cell's size", "in_the_first_supercell_at_one_k_point_eV": 0.21, "in_96_atoms_with_four_k_points_eV": 0.09, "note": "If the defect's level is nearly degenerate, those four can hide a real Jahn–Teller distortion, and that cell's value may itself be too low."}, "doubt": "In r²SCAN a larger supercell with four k-points makes the relaxation energy 57% lower. If the defect's level is nearly degenerate, those four can hide a real Jahn–Teller distortion, and that cell's value may itself be too low. Neither cell's value is known to be right. This capture's own is the first cell's, so it and the distance, Huang–Rhys factor, barrier and emission that go with it can't be trusted. The zero-phonon line doesn't depend on it.", "charge_before": 1, "captures": "electron", "zero_phonon_line_eV": 1.13, "relaxation_energy_eV": 0.21, "mean_phonon_energy_meV": 18, "huang_rhys_factor": null, "classical_barrier_to_nonradiative_capture_eV": null, "emission_peak_if_radiative_eV": null, "emission_width_at_300_K_eV": null}}}, "DD-RSH-CAM": {"method": {"name": "DD-RSH-CAM supercell at one k-point, with the atoms relaxed from where r²SCAN left them after a search in PBEsol, and corrected for its size, with r²SCAN's changes of energy in a larger supercell of 96 atoms at four k-points", "program": "Our DFT code, after the semilocal runs in VASP 6.6.1, with our own scripts for the search, the relaxations and the size correction", "known_error": "As it's run here, against 31 measured levels of 4d and 5d metals on a site (21 in Si or Ge), this method was 0.17 eV off on average, or 13% of the gap (32% at worst), and mostly too high, where guessing mid-gap is 25% off. Any that it didn't find in the gap (6) count as at its edge. That passed our mark. It gave no value for 2 more. The tests of the method as it's run here weren't blind: the calculation, and our rules for which values count, were refined after results on those cases had been seen, though nothing was fitted to them."}, "values": {"host_band_gap_eV": 1.89, "stable_charges": [2, 1, 0, -1, -2], "transition_levels": [{"charges": "+2/+1", "above_valence_band_eV": 0.09, "below_conduction_band_eV": 1.8}, {"charges": "+1/0", "above_valence_band_eV": 0.55, "below_conduction_band_eV": 1.34}, {"charges": "0/-1", "above_valence_band_eV": 0.6, "below_conduction_band_eV": 1.29}, {"charges": "-1/-2", "above_valence_band_eV": 1.71, "below_conduction_band_eV": 0.18}], "capture_of_a_carrier": {"check_of_the_relaxation_energy": {"method": "r²SCAN in VASP, on its own structures, corrected for each cell's size", "in_the_first_supercell_at_one_k_point_eV": 0.21, "in_96_atoms_with_four_k_points_eV": 0.09, "note": "If the defect's level is nearly degenerate, those four can hide a real Jahn–Teller distortion, and that cell's value may itself be too low."}, "doubt": "In r²SCAN a larger supercell with four k-points makes the relaxation energy 57% lower. If the defect's level is nearly degenerate, those four can hide a real Jahn–Teller distortion, and that cell's value may itself be too low. Neither cell's value is known to be right. This capture's own is the first cell's, so it and the distance, Huang–Rhys factor, barrier and emission that go with it can't be trusted. The zero-phonon line doesn't depend on it.", "charge_before": 1, "captures": "electron", "zero_phonon_line_eV": 1.34, "relaxation_energy_eV": 0.23, "mean_phonon_energy_meV": 18, "huang_rhys_factor": null, "classical_barrier_to_nonradiative_capture_eV": null, "emission_peak_if_radiative_eV": null, "emission_width_at_300_K_eV": null}}}}, "agreement": "The functionals r²SCAN, HSE06 and DD-RSH-CAM agree that this defect can turn positive (a donor level) or negative (an acceptor level), and that it is stable at a charge of +2, +1, 0, −1 and −2. A level counts here however deep it is, and needn't dope the crystal. Of the levels that can be compared, (0/−1) differs most: r²SCAN, HSE06 and DD-RSH-CAM put it 46%, 43% and 32% of the way up their gaps, and differ by 14% of the gap. These results aren't independent: the hybrids start from r²SCAN's structures and spins, or from each other's, and try no other charge, and r²SCAN takes HSE06's band edges.", "formation_energy_from_the_elements_in_mid_gap": {"about": "The guest comes from its element at 0 K, and any atom that it replaces returns to its own, so no compound limits their chemical potentials. The Fermi level is in the middle of HSE06's gap, and each method has its own lowest charge there. The elements have r²SCAN's structures and magnetic orders in each method, but for weak moments and moves worth under 0.05 eV, and any change that r²SCAN found in a larger supercell is added in each. Unless it's noted otherwise, the r²SCAN and rev-vdW-DF2 values are VASP's, shifted by our DFT code's difference from it on single points in r²SCAN. The HSE06 value comes from the same code and supercells as its levels, with no dispersion forces. The rev-vdW-DF2 value comes from single points in VASP on r²SCAN's structures and spins, at each charge within 0.5 eV of the lowest in r²SCAN. HSE06's and rev-vdW-DF2's formation energies haven't been checked against measurements. The charge in mid-gap is −1 in r²SCAN, −1 in HSE06, 0 in rev-vdW-DF2. HSE06's value rests on elemental Rh, and a hybrid is poorly suited to a metal with partly filled d bands.", "r²SCAN": {"program": "VASP, shifted towards our DFT code", "charge": -1, "energy_eV": 2.28}, "HSE06": {"program": "our DFT code", "charge": -1, "energy_eV": 1.96, "by_charge_with_fermi_level_at_valence_band_top_eV": {"+2": 1.46, "+1": 1.54, "0": 2.08, "−1": 2.79, "−2": 4.43}}, "rev-vdW-DF2": {"program": "VASP, shifted towards our DFT code", "charge": 0, "energy_eV": 2.21}, "agreement": {"on_the_sign": "they agree", "spread_eV": 0.32, "spread_as_percent_of_the_mean_size": 15}}, "explaining_quantities": {"about": "These are for the first supercell, and the charges that came out stable, except those whose energy is only an estimate. Each functional relaxes from the last one's structure, and stops once it's predicted to gain under 8 meV more (16 in r²SCAN, after its first step), so distances may be a few hundredths of an Å off its own minimum, or still the last one's. One k-point can split bonds that should be equal, by as much as 6% for a soft centre in a narrow gap, and so a splitting of that size doesn't show a real distortion. A guest's move off its site may be false too. Orbitals are Kohn–Sham ones at the supercell's one k-point, which misses the band edges, and count from that functional's own valence-band top with no correction for the cell's charge, so they aren't transition levels. The nearest atoms needn't all be bonded.", "host_band_edges_on_r²SCAN's_structure_with_the_mean_potentials_aligned": {"r²SCAN": {"valence_band_top_eV": 0.0, "conduction_band_bottom_eV": 1.28}, "HSE06": {"valence_band_top_eV": -0.18, "conduction_band_bottom_eV": 1.49}}, "host_static_permittivity_in_r²SCAN_principal_values": [12.6, 12.6, 12.6], "r²SCAN": {"moments_and_shares": "within VASP's atomic spheres", "nearest_atoms_of_the_replaced_atom_Å": {"As": [2.45, 2.45, 2.45, 2.45]}, "by_charge": {"+2": {"nearest_atoms_Å": {"As": [2.38, 2.38, 2.39, 2.39]}, "guest_off_its_site_Å": 0.02, "largest_move_of_a_host_atom_Å": 0.08, "the_cell's_moment_μB": 0, "highest_filled_orbital": {"eV": -0.7, "percent_on_the_guest": 4}, "lowest_empty_orbital": {"eV": 0.23, "percent_on_the_guest": 41}}, "+1": {"nearest_atoms_Å": {"As": [2.39, 2.4, 2.4, 2.4]}, "guest_off_its_site_Å": 0.09, "largest_move_of_a_host_atom_Å": 0.11, "the_cell's_moment_μB": 1, "moment_on_the_guest_μB": 0.39, "highest_filled_orbital": {"eV": 0.02, "percent_on_the_guest": 37}, "lowest_empty_orbital": {"eV": 0.48, "percent_on_the_guest": 43}}, "0": {"is_settled": false, "nearest_atoms_Å": {"As": [2.38, 2.38, 2.41, 2.41]}, "guest_off_its_site_Å": 0.25, "largest_move_of_a_host_atom_Å": 0.21, "the_cell's_moment_μB": 0, "highest_filled_orbital": {"eV": 0.24, "percent_on_the_guest": 43}, "lowest_empty_orbital": {"eV": 0.73, "percent_on_the_guest": 48}}, "-1": {"is_settled": false, "nearest_atoms_Å": {"As": [2.42, 2.43, 2.43, 2.43]}, "guest_off_its_site_Å": 0.01, "largest_move_of_a_host_atom_Å": 0.04, "the_cell's_moment_μB": 3, "moment_on_the_guest_μB": 1.38, "highest_filled_orbital": {"eV": 0.42, "percent_on_the_guest": 42}, "lowest_empty_orbital": {"eV": 1.17, "percent_on_the_guest": 56}}, "-2": {"nearest_atoms_Å": {"As": [2.39, 2.39, 2.42, 2.42]}, "guest_off_its_site_Å": 0.2, "largest_move_of_a_host_atom_Å": 0.16, "the_cell's_moment_μB": 2, "moment_on_the_guest_μB": 1.0, "highest_filled_orbital": {"eV": 0.89, "percent_on_the_guest": 54}, "lowest_empty_orbital": {"eV": 1.58, "percent_on_the_guest": 55}}}}, "HSE06": {"moments_and_shares": "Hirshfeld's and Voronoi's, in our DFT code", "nearest_atoms_of_the_replaced_atom_Å": {"As": [2.45, 2.45, 2.45, 2.45]}, "by_charge": {"+2": {"nearest_atoms_Å": {"As": [2.37, 2.37, 2.37, 2.38]}, "guest_off_its_site_Å": 0.02, "largest_move_of_a_host_atom_Å": 0.1, "the_cell's_moment_μB": 0, "highest_filled_orbital": {"eV": -0.75, "percent_on_the_guest": 2}, "lowest_empty_orbital": {"eV": 0.58, "percent_on_the_guest": 28}}, "+1": {"nearest_atoms_Å": {"As": [2.38, 2.38, 2.39, 2.39]}, "guest_off_its_site_Å": 0.1, "largest_move_of_a_host_atom_Å": 0.13, "the_cell's_moment_μB": 1, "moment_on_the_guest_μB": 0.41, "highest_filled_orbital": {"eV": -0.13, "percent_on_the_guest": 21}, "lowest_empty_orbital": {"eV": 0.83, "percent_on_the_guest": 33}}, "0": {"nearest_atoms_Å": {"As": [2.37, 2.37, 2.4, 2.4]}, "guest_off_its_site_Å": 0.3, "largest_move_of_a_host_atom_Å": 0.25, "the_cell's_moment_μB": 0, "highest_filled_orbital": {"eV": 0.01, "percent_on_the_guest": 23}, "lowest_empty_orbital": {"eV": 1.17, "percent_on_the_guest": 35}}, "-1": {"no_atom_moved_in_this_functional": true, "nearest_atoms_Å": {"As": [2.42, 2.43, 2.43, 2.43]}, "guest_off_its_site_Å": 0.01, "largest_move_of_a_host_atom_Å": 0.04, "the_cell's_moment_μB": 3, "moment_on_the_guest_μB": 1.54, "highest_filled_orbital": {"eV": 0.28, "percent_on_the_guest": 25}, "lowest_empty_orbital": {"eV": 1.66, "percent_on_the_guest": 39}}, "-2": {"nearest_atoms_Å": {"As": [2.39, 2.39, 2.43, 2.43]}, "guest_off_its_site_Å": 0.21, "largest_move_of_a_host_atom_Å": 0.16, "the_cell's_moment_μB": 2, "moment_on_the_guest_μB": 1.15, "highest_filled_orbital": {"eV": 0.73, "percent_on_the_guest": 36}, "lowest_empty_orbital": {"eV": 2.13, "percent_on_the_guest": 33}}}}, "DD-RSH-CAM": {"moments_and_shares": "Hirshfeld's and Voronoi's, in our DFT code", "nearest_atoms_of_the_replaced_atom_Å": {"As": [2.45, 2.45, 2.45, 2.45]}, "by_charge": {"+2": {"nearest_atoms_Å": {"As": [2.36, 2.36, 2.36, 2.37]}, "guest_off_its_site_Å": 0.02, "largest_move_of_a_host_atom_Å": 0.1, "the_cell's_moment_μB": 0, "highest_filled_orbital": {"eV": -0.73, "percent_on_the_guest": 1}, "lowest_empty_orbital": {"eV": 0.68, "percent_on_the_guest": 27}}, "+1": {"nearest_atoms_Å": {"As": [2.37, 2.37, 2.38, 2.38]}, "guest_off_its_site_Å": 0.1, "largest_move_of_a_host_atom_Å": 0.13, "the_cell's_moment_μB": 1, "moment_on_the_guest_μB": 0.49, "highest_filled_orbital": {"eV": -0.17, "percent_on_the_guest": 18}, "lowest_empty_orbital": {"eV": 0.92, "percent_on_the_guest": 29}}, "0": {"nearest_atoms_Å": {"As": [2.37, 2.37, 2.39, 2.39]}, "guest_off_its_site_Å": 0.3, "largest_move_of_a_host_atom_Å": 0.24, "the_cell's_moment_μB": 0, "highest_filled_orbital": {"eV": -0.02, "percent_on_the_guest": 20}, "lowest_empty_orbital": {"eV": 1.29, "percent_on_the_guest": 34}}, "-1": {"nearest_atoms_Å": {"As": [2.44, 2.44, 2.44, 2.44]}, "guest_off_its_site_Å": 0.01, "largest_move_of_a_host_atom_Å": 0.03, "the_cell's_moment_μB": 3, "moment_on_the_guest_μB": 1.73, "highest_filled_orbital": {"eV": 0.14, "percent_on_the_guest": 19}, "lowest_empty_orbital": {"eV": 1.86, "percent_on_the_guest": 39}}, "-2": {"nearest_atoms_Å": {"As": [2.4, 2.4, 2.44, 2.44]}, "guest_off_its_site_Å": 0.24, "largest_move_of_a_host_atom_Å": 0.15, "the_cell's_moment_μB": 2, "moment_on_the_guest_μB": 1.29, "highest_filled_orbital": {"eV": 0.68, "percent_on_the_guest": 33}, "lowest_empty_orbital": {"eV": 2.34, "percent_on_the_guest": 21}}}}}, "structure": {"host": {"relaxed_in": "r²SCAN", "relaxed_by": "our DFT code", "cell": {"a": 5.671}, "sites": [["Ga", "3c", 0, 0.5, 0.5], ["Al", "1a", 0, 0, 0], ["As", "4e", 0.2498, 0.2498, 0.2498]], "starting_structure": "an ordered model of a disordered alloy, made by putting other elements into a structure from the Materials Project or the Crystallography Open Database and relaxing it with the learned potential PET-OMat"}, "defect_in_r²SCAN": {"supercell_vectors_Å": [[-5.671, -5.671, 5.671], [-5.671, 5.671, 5.671], [-5.671, 0.0, -11.342]], "the_16_nearest_atoms_from_the_guest_by_charge_Å": {"+2": [["As", 1.39, 1.37, 1.37], ["As", -1.37, 1.37, -1.39], ["As", 1.39, -1.37, -1.38], ["As", -1.38, -1.39, 1.37], ["Ga", 0.08, -2.84, 2.82], ["Ga", -2.83, -2.84, -0.07], ["Ga", -2.83, 0.04, 2.84], ["Ga", -0.06, -2.83, -2.84], ["Ga", -0.03, 2.84, 2.84], ["Ga", 2.85, -2.83, 0.05], ["Ga", -2.84, 2.84, 0.04], ["Ga", 2.86, -0.06, 2.83], ["Ga", -2.84, -0.06, -2.85], ["Ga", 0.05, 2.84, -2.86], ["Ga", 2.86, 2.85, -0.07], ["Ga", 2.85, 0.05, -2.86]], "+1": [["As", 1.37, 1.44, 1.34], ["As", -1.37, 1.44, -1.33], ["As", 1.47, -1.25, -1.43], ["As", -1.47, -1.25, 1.43], ["Ga", 0.04, -2.7, 2.81], ["Ga", -0.03, -2.7, -2.81], ["Ga", -2.85, -2.72, -0.02], ["Ga", 2.86, -2.72, 0.02], ["Ga", -2.84, 0.05, -2.82], ["Ga", 2.84, 0.05, 2.81], ["Ga", -0.02, 2.9, 2.81], ["Ga", 0.03, 2.9, -2.81], ["Ga", 2.84, 2.92, -0.05], ["Ga", -2.84, 2.92, 0.04], ["Ga", -2.88, 0.13, 2.89], ["Ga", 2.89, 0.13, -2.89]], "0, not settled": [["As", 1.55, -1.02, -1.49], ["As", -1.54, -1.02, 1.5], ["As", -1.33, 1.53, -1.29], ["As", 1.33, 1.53, 1.3], ["Ga", 0.01, -2.5, -2.8], ["Ga", -0.01, -2.5, 2.81], ["Ga", -2.85, -2.52, 0.02], ["Ga", 2.85, -2.52, -0.02], ["Ga", -2.83, 0.22, -2.8], ["Ga", 2.83, 0.22, 2.81], ["Ga", 0.0, 3.01, -2.77], ["Ga", 0.0, 3.01, 2.78], ["Ga", 2.81, 3.03, -0.02], ["Ga", -2.81, 3.03, 0.03], ["Ga", -2.95, 0.28, 2.95], ["Ga", 2.95, 0.27, -2.95]], "-1, not settled": [["As", 1.4, -1.4, -1.4], ["As", 1.4, 1.4, 1.4], ["As", -1.39, 1.4, -1.41], ["As", -1.4, -1.41, 1.4], ["Ga", -2.82, -0.02, 2.82], ["Ga", -2.82, 2.83, -0.02], ["Ga", 0.02, 2.83, 2.82], ["Ga", 2.83, 0.02, 2.82], ["Ga", -2.82, 0.02, -2.83], ["Ga", 2.83, -0.02, -2.83], ["Ga", 2.82, 2.83, 0.01], ["Ga", -2.83, -2.83, 0.02], ["Ga", -0.01, 2.83, -2.83], ["Ga", -0.02, -2.83, 2.83], ["Ga", 2.83, -2.83, -0.03], ["Ga", 0.03, -2.83, -2.84]], "-2": [["As", 1.48, -1.17, -1.46], ["As", -1.48, -1.17, 1.47], ["As", -1.34, 1.5, -1.33], ["As", 1.35, 1.5, 1.33], ["Ga", -0.06, -2.61, 2.83], ["Ga", 0.06, -2.61, -2.83], ["Ga", 2.84, -2.62, -0.06], ["Ga", -2.84, -2.62, 0.06], ["Ga", 2.81, 0.22, 2.81], ["Ga", -2.81, 0.22, -2.8], ["Ga", -0.04, 2.97, -2.78], ["Ga", 0.05, 2.97, 2.78], ["Ga", 2.89, 0.15, -2.88], ["Ga", -2.89, 0.15, 2.88], ["Ga", 2.79, 2.98, 0.04], ["Ga", -2.79, 2.98, -0.04]]}}}, "notes": {"on all the methods": ["Charges from +2 to −4 were calculated, in a supercell of 48 atoms whose images lie 9.8 Å apart. There, at one mean-value k-point, away from Γ, VASP relaxed 60 defect structures with PBEsol, and then, with r²SCAN, the best at each charge that the defect held. A relaxation stops, often at its first step in the second functional, once it is predicted to gain under 4 meV more in the first or 8 meV in the second (16 after its first step), and that gain is counted. One that runs out of steps may have up to 50 meV left. The size correction (after Kumagai and Oba) uses a static permittivity of 12.6. Of the structures in PBEsol, 32 began from random distortions, at charges of +2, +1, 0, −1, −2 and −3. Where PBEsol left other forms near the best there, the lowest few were relaxed in r²SCAN too. Last, two in PBEsol began from the best structure of a nearby charge. That stage found no clearly lower state that is counted.", "An electron that might trap itself beside it wasn't sought.", "Only the nearest neighbours are listed, so longer bonds may be left out.", "Every value leaves out spin–orbit coupling, which in r²SCAN narrows the host's gap by 0.10 eV (8%).", "The host was relaxed with its symmetry kept. On a coarser k-mesh that both codes took, VASP's gap with the supercell's PAW files differs from our DFT code's in HSE06 by −0.017 eV (−1.0%), and in DD-RSH-CAM by −0.084 eV (−4.5%). The conduction-band bottom is set by our DFT code's gap, so depths below it from VASP's cells would change by as much against VASP's own.", "DD-RSH-CAM's share of exact exchange comes from the electronic permittivity in r²SCAN, and wasn't made self-consistent. Fitted to the screening in the random-phase approximation on r²SCAN's bands, its inverse range is 1.20 Å⁻¹.", "The search can still miss a lower structure. In 91 settled defects of a random sample, twelve further random starting structures at each charge that they held lowered the least energy at some Fermi level by over 0.1 eV in 11, in r²SCAN's first supercell. The median of those falls was 0.4 eV (17% of the gap), and the largest 1.9 eV. Counting unstable charges too, 27 of 424 states fell by over 0.1 eV. This record's values include no such further random structures.", "To scale any error here, 0.1 eV is 6% of this crystal's gap in HSE06. The tests and other runs of ours that the methods' notes cite mostly used earlier builds of the programs."], "on r²SCAN": ["Aligned by the mean electrostatic potential, HSE06's valence-band top lies 0.18 eV below r²SCAN's, and its conduction-band bottom 0.21 eV above r²SCAN's, whose gap is 1.28 eV with the supercell's settings. Unless it is said below, a deep level stays put while those edges move, so its depth changes by that edge's shift.", "With r²SCAN, VASP also relaxed the states that are stable or nearly so in a larger supercell, of 96 atoms whose images lie 13.9 Å apart, and corrected them likewise. That changed their energies by −0.48 eV at +2, −0.29 eV at +1, −0.06 eV at 0, −0.12 eV at −1 and −0.04 eV at −2. In that cell they and the perfect crystal were last relaxed with four k-points in place of one, which by itself changed their energies by up to 0.17 eV. The results include those changes, while the structures and the relaxation that follows a capture are the first cell's. Any other charge takes the change of the nearest one that was repeated. Counting from the valence-band top, the first cell alone gave (+1/0) at 0.42 eV; (0/−1) at 0.82 eV; (−1/−2) at 1.55 eV. A still larger cell might move (+2/+1), (+1/0) and the formation energy by up to as much again, either way.", "At a charge of 0, it has 4 As at 2.38 to 2.41 Å, where Al had 4 As at 2.45 Å, and lies 0.3 Å off the site. At a charge of −1, with three unpaired electrons and 65% of the atoms' spin on one Rh, it has 4 As at 2.43 Å, where Al had 4 As at 2.45 Å. At a charge of +1, with one unpaired electron and 56% of the atoms' spin on one Rh, it has 4 As at 2.40 Å, where Al had 4 As at 2.45 Å. At a charge of +2, it has 4 As at 2.39 Å, where Al had 4 As at 2.45 Å. At a charge of −2, with two unpaired electrons and 69% of the atoms' spin on one Rh, it has 4 As at 2.39 to 2.42 Å, where Al had 4 As at 2.45 Å.", "These energies put the crystal 3 meV per atom above its competing phases of other formulas, which is within the functional's error, so it is taken as level with them, which narrows the chemical potentials' range or fixes them.", "At a charge of +1 the defect can capture an electron from the conduction-band bottom, which frees 1.02 eV. The atoms then move, by 3.2 amu^½ Å in mass-weighted distance, and give 0.21 eV to phonons. Of that relaxation, 0.03 eV is the correction for the cell's size, mostly for the ions' polarisation beyond it. The motion and its forces are only those within the cell. By the forces that set off that motion, the phonons' mean energy is 19 meV. Any error in HSE06's gap passes into these energies. This isn't the light of a transition within Rh's own d or f shells, which wasn't calculated. In our tests of an earlier version of this method in GaN, emission peaks were 0.15 to 0.9 eV too low, or 4 to 26% of its gap. In r²SCAN a larger supercell with four k-points makes the relaxation energy 57% lower. If the defect's level is nearly degenerate, those four can hide a real Jahn–Teller distortion, and that cell's value may itself be too low. Neither cell's value is known to be right. This capture's own is the first cell's, so it and the distance, Huang–Rhys factor, barrier and emission that go with it can't be trusted. The zero-phonon line doesn't depend on it.", "Where Rh has a partly filled d or f shell, its levels are less sure, since r²SCAN misplaces such a shell. The spin isn't settled, since in the first supercell, with two unpaired electrons the charge of 0 lies only about 0.02 eV higher than with none; and with one unpaired electron the charge of −1 lies only about 0.10 eV higher than with three. That near the valence-band top, and at so high a charge, (+2/+1) may not lie in the gap at all, given the error of the correction for the cell's size. That near the conduction-band bottom, and at so high a charge, (−1/−2) may not lie in the gap at all, given the error of the correction for the cell's size. No sure result came of the search for a distortion that traps a hole at a charge of 0, so a lower state at a charge of +1 may have been missed.", "With the Fermi level at the valence-band top, the formation energy is 9.50 eV at a charge of −4. By these runs that charge is never stable, and in a larger cell the defect may not keep it.", "At a charge of −3, where it isn't stable, the last carriers may be the band's own, which only so small a cell holds near the defect. The level (+2/+1) lies inside r²SCAN's own valence band, and would leave the gap if it moved with that edge to HSE06's. The level (−1/−2) lies inside r²SCAN's own conduction band, and would leave the gap if it moved with that edge to HSE06's. The charge 0 is stable by only 0.06 eV, which is within this method's error, so it may not be stable at all.", "The chemical potentials rest on energies at 0 K in r²SCAN, by our DFT code, of the elements, the host and any competing phases, each relaxed within its symmetry and searched for lower magnetic states in small cells. Those phases were picked from lists of known and predicted crystals by earlier calculations and learned potentials' estimates, so one may have been missed. Unmeasured cells that seem to be only the host with a little of the guest weren't counted."], "on HSE06": ["Our DFT code then relaxed the perfect cell and ten of the defect's structures in HSE06, on the same lattice. The perfect cell's atoms hardly moved. The valence-band top and the gap of 1.67 eV are HSE06's by our DFT code for the crystal's own cell, whose atoms were relaxed likewise, but on a k-mesh and with its symmetry kept. That hardly changed the gap.", "At each structure's end our DFT code searched for a lower electronic state, with the net spin free. The atoms were held in that search, so it can miss a state that is lower only once they have moved. For the states that count it found none more than 0.03 eV lower.", "With r²SCAN, VASP also relaxed the states that are stable or nearly so in a larger supercell, of 96 atoms whose images lie 13.9 Å apart, and corrected them likewise. That changed their energies by −0.48 eV at +2, −0.29 eV at +1, −0.06 eV at 0, −0.12 eV at −1 and −0.04 eV at −2. In that cell they and the perfect crystal were last relaxed with four k-points in place of one, which by itself changed their energies by up to 0.17 eV. HSE06 wasn't run in that cell, and its energies at those charges are given the same changes. A still larger cell might move a level by up to as much again, either way. Any other charge takes the change of the nearest one that was repeated.", "As the Fermi level rises through the gap, the defect's charge goes from +2 to +1, then 0, then −1, then −2. (+2/+1) lies 0.08 eV above the valence-band top and 1.60 eV below the conduction-band bottom. (+1/0) lies 0.54 eV above the valence-band top and 1.13 eV below the conduction-band bottom. (0/−1) lies 0.72 eV above the valence-band top and 0.96 eV below the conduction-band bottom. (−1/−2) lies 1.63 eV above the valence-band top and 0.04 eV below the conduction-band bottom.", "Counting from the valence-band top, the study from r²SCAN's energies, in the same gap, has (+2/+1) at 0.17 eV; (+1/0) at 0.65 eV; (0/−1) at 0.77 eV; (−1/−2) at 1.62 eV.", "At a charge of 0, it has 4 As at 2.37 to 2.40 Å, where Al had 4 As at 2.45 Å, and lies 0.3 Å off the site. At a charge of +1, with one unpaired electron and 41% of the atoms' spin on one Rh, it has 4 As at 2.39 Å, where Al had 4 As at 2.45 Å. At a charge of −1, with three unpaired electrons and 52% of the atoms' spin on one Rh, it has 4 As at 2.43 Å, where Al had 4 As at 2.45 Å. At a charge of +2, it has 4 As at 2.37 Å, where Al had 4 As at 2.45 Å. At a charge of −2, with two unpaired electrons and 57% of the atoms' spin on one Rh, it has 4 As at 2.39 to 2.43 Å, where Al had 4 As at 2.45 Å.", "The defect's own relaxation in HSE06 gained 0.01 eV at +2, 0.00 eV at +1, 0.01 eV at 0, 0.00 eV at −1, 0.01 eV at −2, 0.00 eV at −3 and 0.01 eV at −4.", "At a charge of +1 the defect can capture an electron from the conduction-band bottom, which frees 1.13 eV. The atoms then move, by 3.7 amu^½ Å in mass-weighted distance, and give 0.21 eV to phonons. Of that relaxation, 0.03 eV is the correction for the cell's size, mostly for the ions' polarisation beyond it. The motion and its forces are only those within the cell. By the forces that set off that motion, the phonons' mean energy is 18 meV. Any error in HSE06's gap passes into these energies. This isn't the light of a transition within Rh's own d or f shells, which wasn't calculated. This hybrid's light, as it's calculated here, wasn't checked against measurement. In r²SCAN a larger supercell with four k-points makes the relaxation energy 57% lower. If the defect's level is nearly degenerate, those four can hide a real Jahn–Teller distortion, and that cell's value may itself be too low. Neither cell's value is known to be right. This capture's own is the first cell's, so it and the distance, Huang–Rhys factor, barrier and emission that go with it can't be trusted. The zero-phonon line doesn't depend on it.", "Where Rh has a partly filled d or f shell, its levels are less sure, since its starting structures and spins come from semilocal functionals, and a hybrid too can misplace such a shell. That near the valence-band top, and at so high a charge, (+2/+1) may not lie in the gap at all, given the error of the correction for the cell's size. That near the conduction-band bottom, and at so high a charge, (−1/−2) may not lie in the gap at all, given the error of the correction for the cell's size. No sure result came of the search for a distortion that traps a hole at a charge of 0, so a lower state at a charge of +1 may have been missed.", "The charge 0 is stable by only 0.09 eV, which is within this method's error, so it may not be stable at all."], "on DD-RSH-CAM": ["Our DFT code then relaxed the perfect cell and ten of the defect's structures in DD-RSH-CAM, on the same lattice. The perfect cell's atoms moved by up to 0.01 Å, which gained 0.01 eV, and the defect's structures were given the same moves beforehand. The valence-band top and the gap of 1.89 eV are DD-RSH-CAM's by our DFT code for the crystal's own cell, whose atoms were relaxed likewise, but on a k-mesh and with its symmetry kept. That widened the gap by 0.01 eV. DD-RSH-CAM's share of exact exchange falls from 100% at short range to 9% at long range, which is the inverse of the crystal's electronic permittivity, and is half way between at 0.4 Å.", "At each structure's end our DFT code searched for a lower electronic state, with the net spin free. The atoms were held in that search, so it can miss a state that is lower only once they have moved. For the states that count it found none more than 0.03 eV lower.", "With r²SCAN, VASP also relaxed the states that are stable or nearly so in a larger supercell, of 96 atoms whose images lie 13.9 Å apart, and corrected them likewise. That changed their energies by −0.48 eV at +2, −0.29 eV at +1, −0.06 eV at 0, −0.12 eV at −1 and −0.04 eV at −2. In that cell they and the perfect crystal were last relaxed with four k-points in place of one, which by itself changed their energies by up to 0.17 eV. DD-RSH-CAM wasn't run in that cell, and its energies at those charges are given the same changes. A still larger cell might move a level by up to as much again, either way. Any other charge takes the change of the nearest one that was repeated.", "As the Fermi level rises through the gap, the defect's charge goes from +2 to +1, then 0, then −1, then −2. (+2/+1) lies 0.09 eV above the valence-band top and 1.80 eV below the conduction-band bottom. (+1/0) lies 0.55 eV above the valence-band top and 1.34 eV below the conduction-band bottom. (0/−1) lies 0.60 eV above the valence-band top and 1.29 eV below the conduction-band bottom. (−1/−2) lies 1.71 eV above the valence-band top and 0.18 eV below the conduction-band bottom.", "Counting from the valence-band top, the study from r²SCAN's energies, in HSE06's gap of 1.7 eV, has (+2/+1) at 0.17 eV; (+1/0) at 0.65 eV; (0/−1) at 0.77 eV; (−1/−2) at 1.62 eV. That puts (+2/+1) 1.50 eV, (+1/0) 1.02 eV, (0/−1) 0.90 eV and (−1/−2) 0.05 eV below HSE06's conduction-band bottom.", "At a charge of 0, it has 4 As at 2.38 Å, where Al had 4 As at 2.45 Å, and lies 0.3 Å off the site. At a charge of +1, with one unpaired electron and 48% of the atoms' spin on one Rh, it has 4 As at 2.38 Å, where Al had 4 As at 2.45 Å. At a charge of −1, with three unpaired electrons and 58% of the atoms' spin on one Rh, it has 4 As at 2.44 Å, where Al had 4 As at 2.45 Å. At a charge of +2, it has 4 As at 2.36 Å, where Al had 4 As at 2.45 Å. At a charge of −2, with two unpaired electrons and 64% of the atoms' spin on one Rh, it has 4 As at 2.40 to 2.44 Å, where Al had 4 As at 2.45 Å.", "The defect's own relaxation in DD-RSH-CAM gained 0.01 eV at +2, 0.01 eV at +1, 0.02 eV at 0, 0.01 eV at −1, 0.02 eV at −2, 0.01 eV at −3 and 0.01 eV at −4.", "At a charge of +1 the defect can capture an electron from the conduction-band bottom, which frees 1.34 eV. The atoms then move, by 3.7 amu^½ Å in mass-weighted distance, and give 0.23 eV to phonons. Of that relaxation, 0.03 eV is the correction for the cell's size, mostly for the ions' polarisation beyond it. The motion and its forces are only those within the cell. By the forces that set off that motion, the phonons' mean energy is 18 meV. Any error in DD-RSH-CAM's gap passes into these energies. This isn't the light of a transition within Rh's own d or f shells, which wasn't calculated. This hybrid's light, as it's calculated here, wasn't checked against measurement. In r²SCAN a larger supercell with four k-points makes the relaxation energy 57% lower. If the defect's level is nearly degenerate, those four can hide a real Jahn–Teller distortion, and that cell's value may itself be too low. Neither cell's value is known to be right. This capture's own is the first cell's, so it and the distance, Huang–Rhys factor, barrier and emission that go with it can't be trusted. The zero-phonon line doesn't depend on it.", "Where Rh has a partly filled d or f shell, its levels are less sure, since its starting structures and spins come from semilocal functionals, and a hybrid too can misplace such a shell. That near the valence-band top, and at so high a charge, (+2/+1) may not lie in the gap at all, given the error of the correction for the cell's size. That near the conduction-band bottom, and at so high a charge, (−1/−2) may not lie in the gap at all, given the error of the correction for the cell's size. No sure result came of the search for a distortion that traps a hole at a charge of 0, so a lower state at a charge of +1 may have been missed.", "The charge 0 is stable by only 0.02 eV, which is within this method's error, so it may not be stable at all."]}, "run_times": ["HSE06 single point, with a search for lower states, in our DFT code, 2 runs (48 atoms): 184 to 199 s each on 8 vCPUs (AMD EPYC).", "HSE06 relaxation, with a search for lower states, in our DFT code, 11 runs (48 atoms): 74 to 1,360 s each on 8 vCPUs (AMD EPYC, Intel Xeon).", "HSE06 band edges of the host in our DFT code, 2 runs (8 atoms): 12 s each on 16 vCPUs (AMD EPYC).", "HSE06 relaxation of the host's own cell in our DFT code (8 atoms): 14 s on 8 vCPUs (AMD EPYC).", "DD-RSH-CAM single point, with a search for lower states, in our DFT code, 2 runs (48 atoms): 190 to 303 s each on 8 vCPUs (AMD EPYC, Intel Xeon).", "DD-RSH-CAM relaxation, with a search for lower states, in our DFT code, 11 runs (48 atoms): 203 to 1,758 s each on 8 vCPUs (AMD EPYC, Intel Xeon).", "DD-RSH-CAM band edges of the host in our DFT code, 2 runs (8 atoms): 10 to 16 s each on 16 vCPUs (AMD EPYC, Intel Xeon).", "DD-RSH-CAM relaxation of the host's own cell in our DFT code (8 atoms): 29 s on 8 vCPUs (Intel Xeon).", "HSE06 single point of a reference in our DFT code, 2 runs (1 atoms): 7 to 16 s each on 8 vCPUs (AMD EPYC).", "r²SCAN single point, with a search for lower states, in our DFT code, 6 runs (48 atoms): 39 to 192 s each on 8 vCPUs (AMD EPYC, Intel Xeon).", "r²SCAN single point of a reference in our DFT code, 2 runs (1 atoms): 3 to 5 s each on 8 vCPUs (AMD EPYC).", "G₀W₀ of the host in our DFT code (8 atoms): 11 s on 16 vCPUs (AMD EPYC).", "G₀W₀ of a doped supercell in our DFT code, 2 runs (48 atoms): 52 to 77 s each on 16 vCPUs (AMD EPYC, Intel Xeon)."]}